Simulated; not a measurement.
{"formula": "Cs2NaYBr6", "space_group": "Fm-3m", "property": "band gap under pressure", "method": {"name": "r²SCAN+rVV10, from cells of slightly less and more volume with the shape and atoms relaxed, at 0 K", "program": "dft", "known_error": "In our tests of r²SCAN on nine mostly stiff crystals without moments, the gap's dE/d ln V was on average 1.0 eV from the measured one and its dE/dP 7 meV per GPa, though a soft crystal's error per GPa can be many times that."}, "notes": ["The remaining notes are on the crystal's structure and ground state.", "The gap of a halide in r²SCAN+rVV10 is typically 25 to 35% too narrow, by our tests."], "caution": "Some of these results are doubtful; see the notes after them.", "structure": {"cell": {"a": 11.211}, "sites": [["Cs", "8c", 0.25, 0.25, 0.25], ["Na", "4a", 0, 0, 0], ["Y", "4b", 0.5, 0.5, 0.5], ["Br", "24e", 0.2532, 0, 0]], "relaxed_in": "r²SCAN+rVV10", "starting_structure": "a measured one from the Crystallography Open Database"}, "values": {"gap_slope_with_pressure_meV_per_GPa": -17.4, "gap_slope_with_log_volume_eV": 0.36, "least_direct_gap_slope_with_log_volume_eV": 0.36, "hydrostatic_bulk_modulus_GPa": 20.8}, "ground_state": {"method": "r²SCAN+rVV10", "program": "dft", "energy_above_hull_meV_per_atom": 0, "band_gap_eV": 4.69, "magnetic_order": "none"}, "notes_on_the_results": {"notes": ["With 2% less and more volume (steps of 0.02 in ln V), and the shape and atoms relaxed, the pressure changes by +0.44 and −0.39 GPa, which is a bulk modulus of 20.8 GPa.", "The r²SCAN+rVV10 gap changes by −8 meV when squeezed and by +7 meV when stretched, so dE/d ln V is 0.36 eV and dE/dP is −17.4 meV per GPa.", "The gap stays direct, so the least direct gap has nearly the same slope.", "A slope of under 1 eV in the volume is within the method's error, so even its sign is unsure."]}, "run_times": {"this_property": ["r²SCAN+rVV10 relaxation in a fixed cell, 3 runs (10 atoms, 5×5×5 k-mesh): from 7 s (1 step) to 11 s (3 steps) on 16 vCPUs (AMD EPYC), summing to 26 s.", "r²SCAN+rVV10 single point with band energies, 3 runs (10 atoms, 3×3×3 k-mesh, bands at 8 k-points): 7 to 8 s each on 4 vCPUs (AMD EPYC), summing to 22 s.", "Together these used 8.4 vCPU-minutes."]}}